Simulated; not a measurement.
{"formula": "Nd2Zn5Sn", "space_group": "Cmcm", "property": "surface energy and work function", "of": {"face": "(0 1 0)", "terminations": ["Sn, with 2 Nd at 0.90 Å beneath it as cut", "Zn, with 2 Zn at 0.84 Å beneath it as cut"]}, "method": {"name": "r²SCAN on a slab", "program": "our DFT code", "known_error": "In our r²SCAN tests, work functions were 0.2 eV too low on average and up to 0.7 (37 faces of 16 crystals), and five elements' mean surface energies within 21% of measurement; compounds' are untested."}, "notes": ["The surface stress is rough: in our test on one face of a metal, it went from 0.8 to 1.9 N/m with the mesh and the thickness.", "The cut breaks 25.0 Nd–Zn (3.21 to 3.61 Å), 7.5 Zn–Sn (2.65 to 2.70 Å) and 5.0 Nd–Sn (3.32 Å) bonds per nm², for the two new faces together.", "The slab's two sides differ, so its energy and stress are their means, and any pair of numbers is in the order of the terminations.", "The slab is bare and stoichiometric. A learned potential (PET-OMat) chose its cut and starting positions, from which r²SCAN relaxed it, with its middle held. A reconstruction may have been missed, and no other thickness was tried.", "The values leave out spin–orbit coupling.", "The remaining notes are on the crystal's structure and ground state.", "Nd is calculated as trivalent, with its 4f electrons held in the core, so their moment and levels are left out. Its PAW file is pslibrary's, regenerated with an added f projector that was set by agreement with VASP.", "The ground state's values with spin–orbit coupling are our DFT code's without it, plus the changes that VASP finds in r²SCAN, since our DFT code can't add it with our PAW files that hold 4f electrons in the core."], "values": {"mean_surface_energy_J_per_m2": 1.06, "work_function_eV": [4.07, 4.15], "mean_tensile_surface_stress_averaged_over_directions_N_per_m": 0.7, "outer_atoms_move_out_from_slab_middle_A": [{"Sn": 0.02}, {"Zn": -0.29}]}, "structure": {"cell": {"a": 4.43, "b": 16.484, "c": 9.015}, "sites": [["Nd", "4a", 0, 0, 0], ["Nd", "4c", 0, 0.2053, 0.25], ["Zn", "4c", 0, 0.3943, 0.25], ["Zn", "8f", 0, 0.1855, 0.6092], ["Zn", "8f", 0, 0.3433, 0.5154], ["Sn", "4c", 0, 0.5549, 0.25]], "relaxed_in": "r²SCAN", "starting_structure": "a measured one from the Crystallography Open Database", "slab": {"atoms": 32, "thickness_A": 16.5, "surface_cell": {"a": 4.43, "b": 9.01, "gamma": 90.0}}}, "ground_state": {"method": "r²SCAN", "program": "our DFT code", "energy_above_hull_meV_per_atom": 0, "magnetic_order_without_4f_moments": "none"}, "notes_on_the_results": {"notes": ["Another cut of this face gives 1.15 J/m², as the mean of its two sides."]}, "run_times": {"this_property": ["The learned potential PET-OMat, first guess at the structure, which DFT may not use (16 atoms): 9 s on 4 vCPUs (Intel Xeon).", "The learned potential PET-OMat, screening and relaxations of candidate slabs, 3 runs (at most 112 atoms): from 38 s (1 face) to 6.1 min (14 faces) on 16 vCPUs (Intel Xeon), summing to 8.6 min.", "Our DFT code, r²SCAN relaxation in a fixed cell, 5 runs (cell with vacuum): from 36 s (32 atoms, 36 k-points, 5 steps) to 5.7 min (32 atoms, 45 k-points, 9 steps) on 16 vCPUs, summing to 13 min.", "Our DFT code, r²SCAN single point, 10 runs: from 28 s (16 atoms, 624 k-points) to 3.5 min (64 atoms, 52 k-points, cell with vacuum) on 16 vCPUs, summing to 14 min.", "Together these used 9.5 vCPU-hours.", "These runs were for 5 cuts of its faces together."]}}